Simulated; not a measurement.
{"formula": "In5S5Cl", "space_group": "P2_1/m", "property": "orbital make-up of the electronic states", "method": {"name": "r²SCAN, with Löwdin's projections of the states", "program": "our DFT code", "known_error": "In our tests on 61 crystals, our DFT code and VASP agreed within 0.05 eV on a centre and 1 point on a share nine times in ten, but another choice of orbitals often changes a share by 10 to 60% of itself, and typically moves a centre by 0.1 eV, or by 0.3 for an early metal's d and 0.7 for a metal's p."}, "notes": ["Our DFT code projects the states on free atoms' orbitals, made orthogonal by Löwdin's method, and our own script averages over energy, so counts and shares are approximate.", "A shell's centre is the mean energy of the middle 80% of its filled states, over all its element's atoms, and its marks are the means around their 10% and 90% points. Its count includes its share of the bonds, so a formally empty shell has one too.", "Energies are from the valence-band top, and states are counted down to −17 eV. A shell may have gaps between its marks, so its centre is a mean and needn't be a level. Weight in a distant band can pull a mark far out, and the centre too.", "The shares of the highest filled and the lowest empty state are means over any states that are degenerate with them. Those within 0.3 eV can differ, since a flatter band nearby can outweigh that state.", "The rest of the states lies in shells that aren't named, such as most elements' outer s, or in no orbital, as between the atoms.", "These states are calculated without spin–orbit coupling, which would split In 5p.", "The remaining notes are on the crystal's structure and ground state.", "The gap in r²SCAN is typically 20 to 30% too narrow, by our tests."], "values": {"filled_shells": {"In 5s": {"electrons_per_atom": 1.2, "centre_eV": -4.59, "lower_mark_eV": -9.4, "upper_mark_eV": -0.9}, "In 5p": {"electrons_per_atom": 1.4, "centre_eV": null, "lower_mark_eV": null, "upper_mark_eV": -1.5}, "S 3p": {"electrons_per_atom": 4.6, "centre_eV": -2.68, "lower_mark_eV": -5.4, "upper_mark_eV": -1.1}, "Cl 3p": {"electrons_per_atom": 5.4, "centre_eV": -3.28, "lower_mark_eV": -5.1, "upper_mark_eV": -1.7}}, "shares_within_0.3_eV_of_the_valence_band_top_percent": {"S 3p": 57, "In 5s": 26, "In 5p": 9, "Cl 3p": 5, "the rest": 3}, "shares_within_0.3_eV_of_the_conduction_band_bottom_percent": {"In 5s": 44, "S 3p": 26, "In 5p": 17, "Cl 3p": 2, "the rest": 11}, "shares_of_the_highest_filled_state_percent": {"S 3p": 57, "In 5s": 24, "In 5p": 10, "Cl 3p": 6, "the rest": 3}, "shares_of_the_lowest_empty_state_percent": {"In 5s": 43, "In 5p": 22, "S 3p": 21, "Cl 3p": 1, "the rest": 13}}, "structure": {"cell": {"a": 8.979, "b": 3.932, "c": 15.253, "beta": 93.8}, "sites": [["In", "2e", 0.0429, 0.25, 0.1445], ["In", "2e", 0.1365, 0.25, 0.5635], ["In", "2e", 0.3665, 0.25, 0.3428], ["In", "2e", 0.6569, 0.25, 0.9457], ["In", "2e", 0.7622, 0.25, 0.2089], ["S", "2e", 0.0344, 0.25, 0.4005], ["S", "2e", 0.1665, 0.25, 1.0008], ["S", "2e", 0.3175, 0.25, 0.6998], ["S", "2e", 0.5348, 0.25, 0.0991], ["S", "2e", 0.791, 0.25, 0.7977], ["Cl", "2e", 0.673, 0.25, 0.4925]], "relaxed_in": "r²SCAN", "starting_structure": "a measured one from the Crystallography Open Database"}, "ground_state": {"method": "r²SCAN", "program": "our DFT code", "energy_above_hull_meV_per_atom": 7, "magnetic_order": "none"}, "notes_on_the_results": {"notes": ["Part of In 5p lies far down, among the s bands, which pull its lower mark down to −13.4 eV, and can pull its centre too, which comes out at −5.41 eV, so neither is given as a value."]}, "run_times": {"this_property": ["Our DFT code, r²SCAN single point with density of states (22 atoms, 63 k-points, 392-point k-mesh for the density of states): 63 s on 16 vCPUs (AMD EPYC)."]}}